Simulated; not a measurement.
{"material": "amorphous Sn₅₇Ga₃₄In₉ oxide", "family": "amorphous oxide semiconductors", "design": {"base": "Sn", "second": "In", "second_percent": 9, "third": "Ga", "third_percent": 34, "fourth": null, "fourth_percent": 0}, "nominal_atomic_percent": {"Ga": 12.21, "In": 3.23, "O": 64.09, "Sn": 20.47}, "method": "One cell of this glass, which learned potentials quenched from the melt and DFT then relaxed. One cell's values scatter about the glass's. Springs kept the hot anions from pairing. So fast a quench leaves more disorder than a real glass has, and the composition may really crystallise or unmix. VASP then calculated the cells in r²SCAN+rVV10 at one k-point, without spin. A cell counts as relaxed if no force is over 0.15 eV/Å. A learned potential proposes how the ions follow a strain or a field, and directions in which it slides are pinned. That can leave one cell's modulus a fifth too high. The moduli are Voigt's averages, an upper bound. Neighbours are counted within 1.32 times the cation's usual distance to its three nearest anions, and their means are over the cations. The mean bond length averages each kind of bond's median. The formation energy is from the elements' crystals and molecules, whose runs had their own cutoff and k-meshes, with no correction. The electrons' responses are plain r²SCAN's. The spectrum is of independent electrons on a finer mesh, with the empty bands raised by HSE06's shift. Tauc's line is fitted where α is 30,000 to 200,000 per cm, and no gap is given where it ends well below the cells' lowest transitions. The index is at 633 nm, from ε∞ in a finite field, with that spectrum's dispersion.", "check_against_measurements": {"summary": "Against measurements on dense films and bulk glasses of oxides and oxynitrides, this method's mean error, and its root-mean-square error in a change, were: density 1% low and 5% (45 cases); Young's modulus 18% low and 21% (29 cases); index 1% high and 3% (34 cases); dielectric constant κ 3% low and 37% (76 cases); Tauc gap 13% low and 23% (31 cases, and 1 with no value). Over amorphous materials of all sorts, they were 1% high and 2% for 50 bond lengths, and 1% high and 13% for 53 coordination numbers. No formation energy or thermal conductivity was compared.", "properties": {"density": {"bar": "met", "least_change_taken_as_resolved": "12%"}, "Young's modulus": {"bar": "missed, with an error in a change of 21% (23% among films), against a bar of 11% and 64% for predicting no change", "least_change_taken_as_resolved": "26%"}, "refractive index": {"bar": "missed, with an error in a change of 4.1% among films, against a bar of 3.5% and 19% for predicting no change", "least_change_taken_as_resolved": "7%"}, "dielectric constant κ": {"bar": "missed, with an error in a change of 37% (45% among films), against a bar of 15% and 90% for predicting no change", "least_change_taken_as_resolved": "57%"}, "mean bond length": {"bar": "missed, with an error in a change of 2.7% among films, against a bar of 2% and 22% for predicting no change", "least_change_taken_as_resolved": "4%"}, "mean coordination number": {"bar": "missed, with an error in a change of 13% (15% among films), against a bar of 10% and 69% for predicting no change", "least_change_taken_as_resolved": "17%"}}}, "atoms_in_the_cell": {"Ga": 13, "In": 3, "O": 66, "Sn": 21}, "density_g_per_cm3": 6.182, "youngs_modulus_gpa": 126.0, "mean_coordination": 5.459, "mean_bond_length_angstrom": 2.027, "formation_energy_ev_per_atom": -1.832, "bulk_modulus_gpa": 108.877, "shear_modulus_gpa": 48.197, "failures": [], "structure_from_the_learned_potential": {"cubic_cell_side_angstrom": 10.905, "positions_angstrom": {"Ga": [[3.755, 5.033, 1.531], [6.748, 10.779, 7.399], [9.722, 5.001, 2.62], [7.118, 8.066, 5.325], [7.284, 3.193, 1.978], [3.012, 5.225, 9.226], [3.443, 1.678, 1.35], [3.088, 4.219, 6.339], [10.033, 9.583, 8.267], [9.852, 6.621, 5.401], [0.934, 0.952, 10.337], [6.43, 5.862, 3.094], [8.202, 8.637, 2.658]], "In": [[3.954, 6.989, 4.485], [4.202, 9.433, 1.536], [7.581, 9.395, 10.37]], "O": [[0.516, 7.45, 0.012], [3.951, 3.249, 2.184], [7.853, 4.908, 2.518], [10.052, 9.75, 2.616], [2.674, 6.003, 5.871], [1.718, 1.197, 8.538], [5.216, 5.061, 4.196], [6.611, 2.498, 3.61], [4.576, 3.007, 6.054], [8.459, 10.679, 8.131], [6.13, 2.891, 0.655], [9.338, 5.427, 8.925], [7.359, 10.399, 2.626], [6.798, 7.585, 3.514], [8.638, 8.175, 0.925], [5.336, 6.039, 1.653], [0.38, 3.874, 2.516], [2.72, 3.62, 4.535], [8.24, 6.992, 6.437], [0.058, 0.899, 1.324], [0.199, 8.007, 5.421], [2.005, 5.22, 0.807], [6.175, 10.515, 9.248], [6.896, 4.682, 7.281], [5.998, 8.672, 0.653], [7.127, 9.876, 5.734], [4.62, 0.483, 0.587], [9.979, 5.084, 0.678], [2.622, 0.698, 6.191], [4.744, 1.857, 8.808], [5.439, 7.476, 5.964], [4.92, 10.316, 6.932], [2.898, 0.308, 2.508], [8.887, 8.191, 9.121], [10.467, 6.71, 2.783], [0.278, 1.795, 4.842], [0.029, 5.955, 6.897], [10.537, 2.545, 10.137], [3.945, 4.368, 7.951], [8.89, 8.353, 4.425], [10.439, 10.87, 9.568], [1.233, 10.253, 4.159], [0.692, 8.539, 8.321], [5.804, 7.483, 8.691], [4.264, 8.999, 3.642], [2.953, 8.651, 6.057], [7.355, 6.254, 10.26], [4.291, 5.235, 10.51], [1.259, 4.58, 9.402], [2.087, 2.285, 0.255], [10.648, 10.496, 6.645], [1.263, 3.527, 6.662], [8.953, 2.573, 1.973], [1.806, 10.255, 0.054], [2.903, 6.12, 2.915], [8.097, 0.531, 0.096], [8.96, 0.579, 4.286], [2.797, 7.014, 8.485], [6.783, 1.498, 6.453], [3.363, 9.554, 8.798], [9.984, 2.447, 7.607], [3.561, 7.877, 0.138], [2.054, 8.597, 2.144], [7.298, 2.366, 9.049], [4.811, 0.845, 4.262], [10.004, 4.887, 4.609]], "Sn": [[3.237, 10.434, 4.622], [1.296, 6.812, 1.886], [4.685, 3.032, 4.077], [6.901, 0.612, 4.499], [0.653, 3.774, 0.447], [5.893, 3.061, 7.559], [9.451, 6.753, 10.597], [3.534, 0.482, 8.001], [10.241, 9.857, 4.769], [9.068, 1.437, 9.215], [5.436, 6.917, 10.728], [9.077, 0.641, 2.102], [1.496, 7.378, 6.814], [1.097, 10.297, 2.082], [0.706, 1.397, 6.726], [0.738, 3.631, 4.468], [10.758, 4.302, 8.026], [4.444, 8.372, 7.479], [7.551, 6.255, 8.211], [1.993, 8.508, 9.917], [6.1, 1.316, 10.392]]}}, "structure_relaxed_by_dft": {"cubic_cell_side_angstrom": 10.884, "positions_angstrom": {"Ga": [[3.748, 5.018, 1.537], [6.727, 10.765, 7.376], [9.703, 4.969, 2.615], [7.102, 8.059, 5.317], [7.257, 3.211, 1.956], [3.013, 5.213, 9.211], [3.444, 1.678, 1.346], [3.087, 4.206, 6.325], [10.012, 9.555, 8.243], [9.831, 6.602, 5.369], [0.934, 0.952, 10.313], [6.409, 5.841, 3.126], [8.145, 8.623, 2.633]], "In": [[3.953, 6.978, 4.482], [4.215, 9.405, 1.542], [7.559, 9.374, 10.328]], "O": [[0.511, 7.437, 0.015], [3.948, 3.243, 2.188], [7.838, 4.917, 2.515], [10.037, 9.731, 2.584], [2.657, 5.987, 5.852], [1.708, 1.194, 8.521], [5.192, 5.035, 4.224], [6.606, 2.512, 3.601], [4.55, 2.953, 6.058], [8.433, 10.649, 8.122], [6.096, 2.91, 0.633], [9.323, 5.408, 8.907], [7.324, 10.395, 2.612], [6.749, 7.582, 3.508], [8.634, 8.162, 0.909], [5.336, 6.019, 1.667], [0.384, 3.83, 2.505], [2.712, 3.596, 4.517], [8.231, 6.979, 6.42], [0.068, 0.924, 1.323], [0.197, 7.997, 5.406], [1.998, 5.213, 0.802], [6.144, 10.497, 9.225], [6.895, 4.684, 7.271], [6.005, 8.646, 0.668], [7.123, 9.869, 5.716], [4.623, 0.469, 0.594], [9.955, 5.065, 0.676], [2.609, 0.701, 6.173], [4.72, 1.863, 8.801], [5.429, 7.456, 5.973], [4.898, 10.294, 6.901], [2.888, 0.328, 2.519], [8.859, 8.152, 9.079], [10.463, 6.683, 2.806], [0.266, 1.786, 4.822], [0.031, 5.932, 6.875], [10.506, 2.553, 10.105], [3.98, 4.384, 7.929], [8.866, 8.33, 4.394], [10.41, 10.838, 9.558], [1.232, 10.237, 4.152], [0.694, 8.515, 8.308], [5.81, 7.492, 8.69], [4.271, 8.982, 3.645], [2.942, 8.638, 6.049], [7.344, 6.212, 10.251], [4.296, 5.21, 10.495], [1.259, 4.571, 9.378], [2.097, 2.29, 0.238], [10.614, 10.471, 6.626], [1.27, 3.506, 6.662], [8.93, 2.58, 1.937], [1.801, 10.233, 0.061], [2.899, 6.112, 2.922], [8.074, 0.531, 0.093], [8.952, 0.585, 4.26], [2.809, 7.005, 8.46], [6.778, 1.515, 6.441], [3.349, 9.552, 8.79], [9.95, 2.432, 7.581], [3.561, 7.852, 0.138], [2.058, 8.586, 2.148], [7.275, 2.369, 9.03], [4.81, 0.84, 4.255], [9.97, 4.85, 4.603]], "Sn": [[3.238, 10.411, 4.619], [1.302, 6.802, 1.886], [4.674, 3.007, 4.081], [6.898, 0.633, 4.49], [0.657, 3.762, 0.446], [5.873, 3.074, 7.551], [9.433, 6.731, 10.576], [3.525, 0.492, 7.977], [10.221, 9.831, 4.742], [9.042, 1.435, 9.198], [5.438, 6.889, 10.721], [9.059, 0.646, 2.085], [1.488, 7.361, 6.796], [1.1, 10.289, 2.08], [0.697, 1.388, 6.707], [0.736, 3.621, 4.459], [10.733, 4.284, 8.01], [4.428, 8.354, 7.482], [7.548, 6.263, 8.198], [1.993, 8.491, 9.903], [6.081, 1.317, 10.371]]}}, "run_times": ["melt and quench on the learned potential PET-MAD-S 1.6 (with VASP's single points, to correct its pressure), 6 runs (103 atoms): 2,635 to 5,562 s each on 16 vCPUs (AMD EPYC, Intel Xeon).", "r²SCAN+rVV10 relaxation in VASP, 6 runs (103 atoms): 642 to 2,393 s each on 16 vCPUs (AMD EPYC, Intel Xeon).", "r²SCAN response to a field in VASP, 4 runs (103 atoms): 1,436 to 3,175 s each on 16 vCPUs (AMD EPYC, Intel Xeon).", "r²SCAN response to a field in VASP (again, by damped steps, as the Born charges had missed their sum rule) (103 atoms): 7,288 s on 16 vCPUs (AMD EPYC).", "r²SCAN+rVV10 force constants in VASP, 4 runs (103 atoms): 1,335 to 2,257 s each on 16 vCPUs (AMD EPYC, Intel Xeon).", "r²SCAN+rVV10 elastic constants in VASP, 6 runs (103 atoms): 2,229 to 10,224 s each on 16 vCPUs (AMD EPYC, Intel Xeon).", "HSE06 levels in VASP, 4 runs (103 atoms): 223 to 435 s each on 16 vCPUs (AMD EPYC, Intel Xeon).", "r²SCAN optical spectrum in VASP, 4 runs (103 atoms): 1,270 to 2,138 s each on 16 vCPUs (AMD EPYC, Intel Xeon)."]}